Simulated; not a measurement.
{"formula": "BaCo2Al3", "space_group": "Cmcm", "property": "orbital make-up of the electronic states", "method": {"name": "r²SCAN, with Löwdin's projections of the states", "program": "our DFT code", "known_error": "In our tests on 61 crystals, our DFT code and VASP agreed within 0.05 eV on a centre and 1 point on a share nine times in ten, but another choice of orbitals often changes a share by 10 to 60% of itself, and typically moves a centre by 0.1 eV, or by 0.3 for an early metal's d and 0.7 for a metal's p."}, "notes": ["Our DFT code projects the states on free atoms' orbitals, made orthogonal by Löwdin's method, and our own script averages over energy, so counts and shares are approximate.", "A shell's centre is the mean energy of the middle 80% of its filled states, over all its element's atoms, and its marks are the means around their 10% and 90% points. Its count includes its share of the bonds, so a formally empty shell has one too.", "Energies are from the Fermi level, and states are counted down to −12 eV, or −17 for Ba 5p and Al 3p. A shell may have gaps between its marks, so its centre is a mean and needn't be a level. Weight in a distant band can pull a mark far out, and the centre too.", "Densities of states are of both spins, and are converged to about 5%, except beside narrow peaks and in dips. Those at the Fermi level are averaged over about 0.1 eV, so beside a steep edge they take in its tail.", "The rest of the states lies in shells that aren't named, such as most elements' outer s, or in no orbital, as between the atoms. Most metals' empty p shells aren't projected on, so their neighbours' counts and shares take in part of that weight.", "The empty d shell of Ba is projected on for the shares, and not for the counts.", "The d shell of Ba is wide enough to take in part of the neighbours' states, so its weight at the Fermi level can be too high.", "These states are calculated without spin–orbit coupling, which would split Ba 5p.", "The remaining notes are on the crystal's structure and ground state.", "r²SCAN puts the magnetic metals Cr, Fe and Co too low in energy beside many of their compounds, so one that has been made can seem unstable, most of all where that element is among its competing phases.", "r²SCAN can give a metal moments that are too large, or that the real one lacks, and can choose the wrong order."], "values": {"filled_shells": {"Ba 5p": {"electrons_per_atom": 5.9, "centre_eV": -13.51, "lower_mark_eV": -14.2, "upper_mark_eV": -12.0}, "Co 3d": {"electrons_per_atom": 7.9, "centre_eV": -2.17, "lower_mark_eV": -3.7, "upper_mark_eV": -0.8}, "Al 3p": {"electrons_per_atom": 2.5, "centre_eV": -2.89, "lower_mark_eV": -7.1, "upper_mark_eV": -0.6}}, "states_at_the_fermi_level_per_eV_per_atom": 0.57, "mean_states_per_eV_per_atom_in_ranges_from_the_fermi_level": {"−1.5 to 0 eV": 0.82, "−0.3 to 0 eV": 0.68, "0 to 0.3 eV": 0.49, "0 to 1.5 eV": 0.54}, "shares_at_the_fermi_level_percent": {"Co 3d": 46, "Al 3p": 28, "Ba 5d": 17, "the rest": 8}, "states_at_the_fermi_level_per_eV_per_atom_of_its_element": {"Ba 5d": 0.59, "Co 3d": 0.79, "Al 3p": 0.32}}, "structure": {"cell": {"a": 10.829, "b": 8.046, "c": 5.029}, "sites": [["Ba", "4c", 0, 0.1436, 0.25], ["Co", "8e", 0.3043, 0, 0], ["Al", "4c", 0, 0.5665, 0.25], ["Al", "8g", 0.2055, 0.7689, 0.25]], "relaxed_in": "r²SCAN", "starting_structure": "a calculated one from the Alexandria database"}, "ground_state": {"method": "r²SCAN", "program": "our DFT code", "energy_above_hull_meV_per_atom": 151, "magnetic_order": "antiferromagnetic"}, "notes_on_the_results": {"notes": ["Within 1.5 eV of the Fermi level the density of states, per eV and atom and averaged over about 0.1 eV, is highest (1.20) at the lower end of that range. Within 1.5 eV of the Fermi level it is lowest (0.29) at the upper end of that range."]}, "run_times": {"this_property": ["Our DFT code, r²SCAN single point with density of states, 2 runs (24 atoms, 140 k-points, 624-point k-mesh for the density of states, spin-polarised): 2.8 to 3.0 min each on 16 vCPUs (Intel Xeon).", "Of these, the runs added for the analysis of the shells (methods run: r²SCAN) used 44 vCPU-minutes.", "Of these, the runs added for the analysis of the Fermi level (methods run: r²SCAN) used 48 vCPU-minutes.", "A calculation may also rest on runs that weren't added for it."]}}